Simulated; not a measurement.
{"formula": "RuSb2", "space_group": "Pnnm", "property": "the band gap as a Kohn–Sham gap plus an explicit derivative discontinuity", "method": {"name": "the GLLB-SC potential, starting from the crystal as relaxed in r²SCAN", "program": "GPAW 26.7.0", "run_in": "GLLB-SC", "in_general": "Kuisma and colleagues' potential (2010) models exact exchange, and jumps when an electron is added. It runs self-consistently on the ground state's structure, in any antiferromagnetic order, without spin–orbit coupling. Against measured gaps (Tran and Blaha's list, 2017), at measured cells, ours err by 0.35 eV without bias for 29 common s–p semiconductors. They average 0.8 eV too high for 19 wide-gap insulators, and 0.9 too low for four copper(I) compounds. GPAW gives the levels and the discontinuity, and our own scripts find the band edges. Any check in JDFTx uses pseudopotentials from an atomic solver of our own, since it can't read GPAW's files."}, "values": {"band_gap_in_GLLB-SC_in_eV": 0, "excess_of_the_least_direct_gap_over_the_band_gap_in_GLLB-SC_in_eV": null}, "structure": {"cell": {"a": 5.979, "b": 6.714, "c": 3.214}, "sites": [["Ru", "2a", 0, 0, 0], ["Sb", "4g", 0.1825, 0.3588, 0]], "relaxed_in": "r²SCAN", "starting_structure": "a measured one from the Crystallography Open Database"}, "notes_on_the_results": {"notes": ["Band gap in GLLB-SC, by GPAW, on the structure that r²SCAN gave: none, as the valence and conduction bands overlap, by at least 0.05 eV. The valence bands' top is at the zone-boundary point k = (0.5, 0.5, 0.5), and the conduction bands' bottom at a point near k = (0, 0, 0.29). It was run without spin, as the ground state has no moments, so a gap that needs moments, as a Mott insulator's does, would be missed. Here k is in the reciprocal axes of the conventional cell.", "With no gap between the Kohn–Sham levels, there is no derivative discontinuity to add.", "Band gap in r²SCAN itself, by our DFT code in the ground state: 0.15 eV, indirect, from the zone-boundary point k = (0.5, 0.5, 0.5) to a point near k = (0, 0, 0.28)."]}, "run_times": {"this_calculation": ["GPAW, GLLB-SC ground state and band-edge search (6 atoms, 160 k-points): 4.6 min on 16 vCPUs (AMD EPYC)."]}}